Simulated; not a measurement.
{"formula": "KCdZnBr5", "space_group": "C2/c", "property": "electric field gradients and quadrupole couplings", "method": {"name": "r²SCAN+rVV10", "program": "dft", "known_error": "In our tests on 74 crystals, 83 quadrupole couplings of various elements lay typically 10% from the measured ones, and within 25% four times in five, though small ones can be far off."}, "notes": ["The gradients are for atoms at rest. Vzz is the tensor's principal value of largest size. A coupling is the size of eQVzz/h, for the isotope's tabulated quadrupole moment Q (Stone, IAEA, INDC(NDS)-0833, 2021). A site's number counts its element's sites in the structure's order.", "The remaining notes are on the crystal's structure and ground state.", "The gap of a halide in r²SCAN+rVV10 is typically 25 to 35% too narrow, by our tests."], "values": {"sites": {"K": {"Vzz_1e21_V_per_m2": 1.72, "asymmetry": 0.02, "isotope": "39K", "quadrupole_coupling_size_MHz": 2.51, "highest_NQR_line_MHz": 1.26}, "Cd": {"Vzz_1e21_V_per_m2": -8.12, "asymmetry": 0.38}, "Zn": {"Vzz_1e21_V_per_m2": -1.12, "asymmetry": 0.44, "isotope": "67Zn", "quadrupole_coupling_size_MHz": 3.3, "highest_NQR_line_MHz": 0.955}, "Br1": {"Vzz_1e21_V_per_m2": 25.7, "asymmetry": 0.68, "Vzz_axis": "along c", "isotope": "79Br", "quadrupole_coupling_size_MHz": 192, "highest_NQR_line_MHz": 103}, "Br2": {"Vzz_1e21_V_per_m2": 21.9, "asymmetry": 0.61, "Vzz_axis": "at 17° to its shortest bond (to Zn)", "isotope": "79Br", "quadrupole_coupling_size_MHz": 163, "highest_NQR_line_MHz": 86.5}, "Br3": {"Vzz_1e21_V_per_m2": 23.1, "asymmetry": 0.4, "Vzz_axis": "at 13° to its shortest bond (to Zn)", "isotope": "79Br", "quadrupole_coupling_size_MHz": 173, "highest_NQR_line_MHz": 88.6}}}, "structure": {"cell": {"a": 9.116, "b": 12.126, "c": 9.65, "beta": 112.32}, "sites": [["K", "4e", 0, 0.3552, 0.25], ["Cd", "4a", 0, 0, 0], ["Zn", "4e", 0, 0.6849, 0.25], ["Br", "4e", 0, 0.0887, 0.25], ["Br", "8f", 0.1273, 0.207, 0.6196], ["Br", "8f", 0.1817, 0.4284, 0.9485]], "relaxed_in": "r²SCAN+rVV10", "starting_structure": "a calculated one from the Alexandria database"}, "ground_state": {"method": "r²SCAN+rVV10", "program": "dft", "energy_above_hull_meV_per_atom": 26, "magnetic_order": "none"}, "notes_on_the_results": {"notes": ["By Löwdin's projections, Br1's p orbital along the axis of Vzz holds 1.76 electrons, and the two across it 1.94 each on average; Br2's p orbital along the axis of Vzz holds 1.79 electrons, and the two across it 1.93 each on average; Br3's p orbital along the axis of Vzz holds 1.78 electrons, and the two across it 1.94 each on average. These counts move charge from anions to cations, so they compare only between sites with like neighbours, and to about 0.03 electron. In our tests an imbalance of under 0.2 electron followed the gradient poorly."]}, "run_times": {"this_property": ["r²SCAN+rVV10 single point with electric field gradients (16 atoms, 84 k-points): 13 s on 16 vCPUs (Intel Xeon).", "r²SCAN+rVV10 single point (16 atoms, 84 k-points): 16 s on 16 vCPUs (Intel Xeon).", "Together these used 7.7 vCPU-minutes."]}}